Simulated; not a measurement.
{"formula": "Cs2TlAcCl6", "space_group": "P2_1/c", "property": "relaxed structure and formation energy", "method": {"name": "r²SCAN+rVV10", "program": "our DFT code", "known_error": "On compounds with a large volume per atom in our tests, it missed measured formation enthalpies by 0.06 eV per atom and volumes by 1.7% on average."}, "notes": ["A learned potential took the relaxation's first steps, and DFT finished it. No distortion of lower symmetry was looked for, except any that an order of spins or orbitals brings, so the crystal may be unstable against one.", "The values with spin–orbit coupling rest on a further run, with no atom moved. All the others leave it out. In our tests on six compounds, our DFT code and VASP differed by 0.01 eV per atom on average in the coupling's effect on the formation energy.", "The hull is built from a list of measured and predicted phases of these elements, in the same method. Most of those were relaxed by a learned potential and then loosely by DFT, which in a few left the potential's cell as it was.", "Without spin–orbit coupling, which lowers free atoms of Tl, Pb, Bi and Po, the cohesive energy is too high.", "A label such as Cl1 counts that element's sites, in the structure's order.", "The formation energy is relative to bcc Cs, hcp Tl, fcc Ac and Cl₂ molecules.", "Our list of phases has no other structure of this formula, so none was compared.", "Actinium has no stable isotope, so this crystal is radioactive.", "Without spin–orbit coupling, the gap in r²SCAN+rVV10 of a halide of Tl or Pb is typically about 10% too narrow.", "With spin–orbit coupling a gap in r²SCAN+rVV10 is usually too narrow, so it needn't be nearer the real one than the gap without."], "structure": {"cell": {"a": 7.718, "b": 8.535, "c": 13.511, "beta": 122.45}, "sites": [["Cs", "4e", 0.2159, 0.0794, 0.7505], ["Tl", "2a", 0, 0, 0], ["Ac", "2d", 0.5, 0, 0.5], ["Cl", "4e", 0.147, 0.1772, 0.4543], ["Cl", "4e", 0.2726, 0.712, 0.4455], ["Cl", "4e", 0.3647, 0.0357, 0.2581]], "relaxed_in": "r²SCAN+rVV10", "before_relaxation": {"source": "a calculated one from the Alexandria database", "space_group": "P2_1/c", "cell": {"a": 8.135, "b": 8.535, "c": 14.104, "beta": 124.35}, "sites": [["Cs", "4e", 0.2258, 0.0639, 0.7481], ["Tl", "2a", 0, 0, 0], ["Ac", "2d", 0.5, 0, 0.5], ["Cl", "4e", 0.1659, 0.1886, 0.4508], ["Cl", "4e", 0.2577, 0.7216, 0.4417], ["Cl", "4e", 0.3681, 0.0392, 0.264]]}}, "values": {"formation_energy_eV_per_atom": -2.322, "energy_above_hull_meV_per_atom": 64, "cohesive_energy_eV_per_atom": 3.88, "band_gap_eV": 4.8, "gap_is_direct": false, "least_direct_gap_eV": 4.81, "density_g_per_cm3": 4.02, "volume_Å3_per_atom": 37.55, "magnetic_order": "none", "formation_energy_with_spin_orbit_eV_per_atom": -2.303, "band_gap_with_spin_orbit_eV": 4.35, "least_direct_gap_with_spin_orbit_eV": 4.37, "dimensions_of_bonding": 3, "is_polar": false, "nearest_neighbours_Å": {"Ac–Cl": 2.86, "Tl–Cl": 3.11, "Cs–Cl": 3.44}, "neighbours": {"Cs": "8 Cl at 3.44 to 4.04 Å [1 more Cl at 4.53 Å]", "Tl": "6 Cl (2 at 3.11, 2 at 3.15 and 2 at 3.16 Å) [TlCl₆ octahedron, angles 84 to 96°]", "Ac": "6 Cl (2 at 2.86 and 4 at 2.88 Å) [AcCl₆ octahedron]", "Cl1": "1 Ac at 2.88 Å, 1 Tl at 3.16 Å and 3 Cs (1 at 3.46, 1 at 3.71 and 1 at 3.84 Å)", "Cl2": "1 Ac at 2.88 Å, 1 Tl at 3.15 Å and 3 Cs (1 at 3.48, 1 at 3.70 and 1 at 4.04 Å)", "Cl3": "1 Ac at 2.86 Å, 1 Tl at 3.11 Å and 2 Cs at 3.44 and 3.46 Å"}, "lowest_mixture_of_other_formulas": [{"formula": "Cs2AcCl5", "space_group": "Pnma", "share_of_atoms": 0.8, "formation_energy_eV_per_atom": -2.678, "structure_is_by_analogy": true}, {"formula": "TlCl", "space_group": "Pm-3m", "share_of_atoms": 0.2, "formation_energy_eV_per_atom": -1.214, "structure_is_from": "the Materials Project"}], "energy_above_that_mixture_meV_per_atom": 64}, "notes_on_the_results": {"notes": ["Through its 6 Cl, Tl shares corners with 6 Ac. Through its 6 Cl, Ac shares corners with 6 Tl. That count leaves out Cs.", "No moments survive from a start with parallel spins.", "The band gap is indirect, from the zone-boundary point k = (0, 0.5, 0.5) to the zone-boundary point k = (0.5, 0, 0). The least direct gap lies at the zone-boundary point k = (0.5, 0, 0). Here k is in the reciprocal axes of the conventional cell."]}, "run_times": {"relaxation_and_ground_state": ["The learned potential PET-MAD, first guess at the structure, which DFT may not use (20 atoms): 12 s on 4 vCPUs (AMD EPYC).", "Our DFT code, r²SCAN+rVV10 single point (20 atoms, 12 k-points, spin-polarised): 69 s on 16 vCPUs (Intel Xeon).", "Our DFT code, r²SCAN+rVV10 single point (20 atoms, 12 k-points): 56 s on 4 vCPUs (Intel Xeon).", "Our DFT code, r²SCAN+rVV10 relaxation, 2 runs (20 atoms): 81 s (60 k-points, 2 steps) and 5.0 min (12 k-points, 14 steps) on 16 vCPUs (Intel Xeon).", "Our DFT code, r²SCAN+rVV10 single point with band energies, 2 runs (20 atoms, 12 k-points): 46 s (bands at 31 k-points) and 88 s (bands at 56 k-points) on 16 vCPUs (Intel Xeon).", "Our DFT code, r²SCAN+rVV10+SOC single point with band energies, 2 runs (20 atoms, 12 k-points): 3.9 min (bands at 10 k-points) and 41 min (with a search for the band edges over many further k-points) on 16 vCPUs (Intel Xeon).", "Together these used 15 vCPU-hours."]}}